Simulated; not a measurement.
{"formula": "Ba4Pd3ThO12", "space_group": "R-3m", "property": "refractive index and optical absorption", "method": {"name": "r²SCAN by independent particles, moved to HSE06's gap, without excitons, local fields, phonons or spin–orbit coupling", "program": "dft", "known_error": "In our tests on 54 crystals with direct gaps over 1.2 eV, it missed the refractive index measured below the gap by 3% on average, while Abbe numbers were about a quarter too high, and absorption near the edge was often only half the measured."}, "notes": ["If this gap lies between the filled and the empty d levels of Pd, excitations within that shell can absorb light far below it.", "The onsets share the error of HSE06's gap. We have no test on such crystals, and in our tests on nine compounds of Pd, Pt or Ir without moments, none an oxide, fluoride or chloride, HSE06 missed the measured gap by 0.3 eV on average, either way.", "Coordinates of k are in the reciprocal axes of the conventional cell.", "The remaining notes are on the crystal's structure and ground state.", "In our tests on compounds of Rh, Ir, Pd, Pt or Au with oxygen or a halogen, the gap in r²SCAN was typically 30 to 50% narrower than HSE06's, which may itself be too wide."], "values": {"refractive_index_at_long_wavelengths": 2.3, "electronic_permittivity": 5.3, "refractive_index_at_589_nm": 2.41, "refractive_index_at_589_nm_by_polarisation": {"across c": 2.36, "along c": 2.52}, "birefringence_at_long_wavelengths": 0.138, "birefringence_at_589_nm": 0.164, "abbe_number": 15, "onset_of_direct_absorption_at_1_per_μm_eV": 3.68, "onset_above_band_gap_eV": 0.14, "onset_of_direct_absorption_at_10_per_μm_eV": 3.82, "direct_absorption_at_589_nm_per_μm": 0, "efficiency_of_an_ideal_solar_cell_0.5_μm_thick_by_direct_absorption_percent": 0.6}, "structure": {"cell": {"a": 5.87, "c": 30.585}, "sites": [["Ba", "6c", 0, 0, 0.2217], ["Ba", "6c", 0, 0, 0.3705], ["Pd", "3a", 0, 0, 0], ["Pd", "6c", 0, 0, 0.0861], ["Th", "3b", 0, 0, 0.5], ["O", "18h", 0.1525, 0.8475, 0.9579], ["O", "18h", 0.1592, 0.8408, 0.1221]], "relaxed_in": "r²SCAN", "starting_structure": "a guess, made by putting other elements into another crystal's structure, and relaxing or resizing it with learned potentials"}, "ground_state": {"method": "r²SCAN", "program": "dft", "energy_above_hull_meV_per_atom": 4, "magnetic_order": "none"}, "notes_on_the_results": {"notes": ["Every transition is moved up by 1.37 eV, which makes the least direct gap 3.61 eV, as in HSE06. The band gap in HSE06 is 3.55 eV, and without phonons nothing is absorbed between the two.", "The transition across r²SCAN's least direct gap, at a point near k = (0, 0.36, 1.25), is forbidden or nearly so: its Kane energy 2|p|²/m is under 0.01 eV. The first transition at that point whose mean Kane energy is 1 eV or more lies 1.30 eV higher.", "The polarisations' onsets lie close together: their spread, from where one reaches 1 per μm to where all do, is 0.02 eV.", "Up to 11 eV, the mean ε₂, smoothed by 0.1 eV, has peaks of 9.5 at 5.1 eV, 7.3 at 6.2 eV and 4.7 at 8.6 eV."]}, "run_times": {"this_property": ["HSE06 single point with band energies (20 atoms, 32 k-points, bands at 3 k-points): 21 s on 16 vCPUs (AMD EPYC).", "r²SCAN single point with independent-particle optics (20 atoms, 64 k-points, 200 bands, k·p interpolation between the k-points): 90 s on 4 vCPUs (Intel Xeon).", "r²SCAN single point with independent-particle optics (20 atoms, 64 k-points, 1 k-point for the optics, 77 empty bands): 34 s on 4 vCPUs (Intel Xeon).", "Together these used 14 vCPU-minutes."]}}